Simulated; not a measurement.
{"step": "hfac* + CH3OH* → Hhfac* + CH3O*", "abbreviations": {"Hhfac": "hexafluoroacetylacetone (enol), C5H2O2F6", "hfac": "hexafluoroacetylacetonate, C5HO2F6"}, "face": "Rh(100)", "about": "Part of a network of reactions for the thermal atomic layer deposition of Rh on itself. The slab was cut from the crystal at rev-vdW-DF2's lattice (a = 3.811 Å), and is 7.6 Å thick, with its lowest 60% of atoms held. In rev-vdW-DF2 its surface energy is 14% above that of the lowest face that was tried, (111). In rev-vdW-DF2's tests of this slab with Cl, CO and an adatom, a finer k-mesh than the energies' moved an energy of adsorption by up to 0.01 eV (0.6%), a wider cell (where the site was the same) by 0.007 eV (0.4%), and more held layers by 0.02 eV (1.1%), where the percentages are of those energies' mean size.", "method": "Plane-wave PAW DFT in our DFT code. rev-vdW-DF2 made the structures and vibrations, from starts that learned potentials proposed, and r²SCAN+rVV10, optB88-vdW and RPBE are single points on those structures. optB88-vdW is close kin to rev-vdW-DF2, so their agreement shows little, and RPBE has no dispersion, so it binds large fragments too weakly. A star marks what is adsorbed. Each fragment is alone in its cell on a clean face, where a film that grows is crowded and rough. Energies are electronic, with no zero-point energy unless they say so. The slab is Rh125, with its lowest 75 atoms held, in a cell of 1.82 nm² by 25 Å, with a dipole correction. Its k-mesh is 2×2 shifted for structures and 3×3 shifted for energies, which are extrapolated from a Gaussian smearing of 0.2 eV. Each energy had a search for lower electronic states. rev-vdW-DF2's also tested for a magnet, and the other methods have spin only where it found one. Wavenumbers are with the slab held still, so by the reduced mass the stretch of a bond to one of its atoms is too low, by up to about half where that atom is much the lighter. Reactants and products are each at their lowest found, and apart, from runs that aren't among those timed here. Atoms count as bonded within 1.22 times the sum of their covalent radii plus 0.1 Å, and hollows of different stacking aren't told apart.", "search": "The learned potential PET-MAD began 18 scans and 40 guesses with the bonds half made, and refined the lowest, which it also tried at 24 other places. Another learned potential climbed from 32 copies of the lowest tops. DFT tried 3 of the lowest paths, and a lower one may exist. Moves between sites and conformers are taken to be faster than the step. One calculator jumped between all these structures, which is the likely cause of any warning on its trajectory's energy.", "known_errors": ["Against 15 barriers of small molecules on Ru, Rh, Ir and NiAl, derived from measurements (three are those of functionals that match molecular beams, one of them RPBE), the mean absolute error was 0.41 eV (46% of the mean size) in rev-vdW-DF2, 0.50 (55%) in r²SCAN+rVV10, 0.35 (39%) in optB88-vdW and 0.16 (18%) in RPBE. On average rev-vdW-DF2 put the 7 from the gas 0.56 eV (77%) too low, the 5 splittings on the surface 0.29 eV (31%) too low and the 3 recombinations 0.28 eV (22%) too high. In rev-vdW-DF2, 29 differences between them of over 0.2 eV (0.87 on average) were 58% off, and 86% had the right sign. So rev-vdW-DF2 missed our pass mark (0.2 eV and 25%, with differences under 50% off and 85% right in sign). RPBE met it. Trends between faces are barely tested. No measured case had a halogen, a precursor or a large ligand, or was on Mo or a silicide.", "A random 162 steps were searched again on PET-MAD alone, about three times as hard and from another seed. In rev-vdW-DF2 its top was over 0.1 eV lower (about 14% of a typical barrier) in 24, and that much higher in 11. Only 10 of the lower ones were converged saddles that lead to the products, and those were at most 0.5 eV lower.", "As a test of the program alone, VASP made r²SCAN+rVV10 single points on the same structures for 1099 steps of smaller fragments without spin. Its barriers differed from our DFT code's by a mean 0.004 eV (0.6% of their mean size), and by at most 0.03."], "outcome": "The top is a saddle that was converged on DFT's forces, with a negative curvature along its mode. DFT relaxations from its two sides gave the structures before and after it. Those could stop at 0.05 eV/Å, so either may be a shelf and no true minimum.", "top_above_the_reactants_eV": {"rev-vdW-DF2": -0.07, "r²SCAN+rVV10": -0.11, "optB88-vdW": -0.07, "RPBE": 0.28, "range": "0.39 eV, 294% of their mean size (0.04 eV without RPBE)"}, "reaction_energy_eV": {"rev-vdW-DF2": -0.37, "r²SCAN+rVV10": -0.44, "optB88-vdW": -0.35, "RPBE": -0.11, "range": "0.33 eV, 104% of their mean size (0.09 eV without RPBE)", "signs": "agree"}, "rates": {"about": "By transition-state theory, at kT/h over the highest in free energy of the top and the two sides, with no tunnelling, diffusion or count of equivalent paths. Where two fragments meet, a constant is per site, and is to be multiplied by both coverages. The adsorbate's atoms vibrate harmonically on a rigid slab, with imaginary modes and those under 50 cm⁻¹ raised to that, which understates the entropy of what is loosely bound.", "°C": [200, 300, 400], "forward": {"rev-vdW-DF2_zero_point_change_to_the_top_eV": -0.09, "rev-vdW-DF2_prefactor_over_the_top_at_300_°C_per_s": "2.4e+11", "log10_rate_constant_per_s": {"rev-vdW-DF2": [13.0, 12.7, 12.5], "r²SCAN+rVV10": [13.0, 13.1, 12.8], "optB88-vdW": [13.0, 12.8, 12.6], "RPBE": [9.4, 9.7, 9.9], "range": [3.6, 3.4, 2.9], "range_without_RPBE": [0.0, 0.4, 0.3]}}, "backward": {"rev-vdW-DF2_zero_point_change_to_the_top_eV": -0.08, "rev-vdW-DF2_prefactor_over_the_top_at_300_°C_per_s": "6.6e+12", "log10_rate_constant_per_s": {"rev-vdW-DF2": [10.3, 10.8, 11.1], "r²SCAN+rVV10": [9.6, 10.6, 11.0], "optB88-vdW": [10.5, 11.0, 11.3], "RPBE": [9.5, 10.1, 10.5], "range": [1.0, 0.9, 0.8], "range_without_RPBE": [0.9, 0.4, 0.3]}}}, "in_rev-vdW-DF2": {"apart": {"hfac*": "O to 1 Rh (×2); C to 1 Rh (×2); C to 2 Rh", "CH3OH*": "O to 1 Rh", "CH3O*": "O to 2 Rh", "Hhfac*": "O to 1 Rh (×2); C to 1 Rh (×2); C to 2 Rh"}, "along_the_path": {"before": {"eV_against_the_top_on_the_structures_mesh": -0.27, "parting_O19–H20_Å": 1.01, "forming_O6–H20_Å": 1.62, "bonded": "O to 1 Rh (×3); C to 1 Rh (×2); C to 2 Rh"}, "top": {"eV_against_the_top_on_the_structures_mesh": 0.0, "parting_O19–H20_Å": 1.17, "forming_O6–H20_Å": 1.26, "bonded": "O to 1 Rh (×2); C to 1 Rh (×3); O to 2 Rh"}, "after": {"eV_against_the_top_on_the_structures_mesh": -0.1, "parting_O19–H20_Å": 1.59, "forming_O6–H20_Å": 1.02, "bonded": "O to 1 Rh; C to 1 Rh (×3); O to 2 Rh"}}, "at_the_top": {"bonds_to_the_slab_Å": {"O1–Rh(s)": [2.0], "C2–Rh(s)": [2.22], "C3–Rh(s)": [2.19], "C5–Rh(s)": [2.08], "O6–Rh(s)": [2.31], "O19–Rh(s)": [2.11, 2.33]}, "own_bonds_Å": {"O1–C2": 1.32, "C2–C3": 1.44, "C3–C5": 1.47, "C5–O6": 1.38, "C5–C7": 1.55, "C7–F8": 1.35, "C7–F9": 1.36, "C7–F10": 1.36, "C2–C11": 1.54, "C11–F12": 1.36, "C11–F13": 1.36, "C11–F14": 1.36, "C15–O19": 1.45, "O19–H20": 1.17}, "bader_charge_e": -1.07, "bader_charges_e": {"O1": -0.98, "C2": 0.64, "C3": -0.1, "C5": 0.51, "O6": -1.02, "C7": 1.73, "F8": -0.65, "F9": -0.64, "F10": -0.61, "C11": 1.74, "F12": -0.64, "F13": -0.61, "F14": -0.64, "C15": 0.44, "O19": -1.04}, "work_function_eV": {"clean": 5.37, "with_it": 5.33}, "d_band_centre_of_the_bonded_atoms_when_clean_eV": -1.69, "largest_move_of_a_slab_atom_Å": 0.17, "wavenumbers_cm-1": "527i 41 49 52 58 60 79 94 118 131 141 171 190 208 223 233 247 290 298 319 368 401 416 418 455 496 516 539 544 585 621 645 693 740 778 799 882 960 974 1037 1054 1068 1090 1095 1125 1130 1155 1190 1236 1299 1381 1404 1418 1421 1428 1493 2915 2995 3030 3074", "structure_Å": "O1 0.00 0.00 2.02; C2 0.14 -1.31 2.14; C3 -0.93 -2.27 2.08; H4 -0.69 -3.24 2.50; C5 -2.38 -2.00 2.06; O6 -2.85 -0.70 2.12; C7 -3.08 -2.94 3.07; F8 -4.43 -3.00 2.94; F9 -2.63 -4.21 2.98; F10 -2.84 -2.51 4.33; C11 1.31 -1.68 3.07; F12 2.46 -1.02 2.75; F13 1.00 -1.33 4.34; F14 1.60 -3.01 3.08; C15 -6.16 -0.54 2.85; H16 -6.01 0.46 3.27; H17 -7.19 -0.64 2.46; H18 -5.98 -1.31 3.62; O19 -5.24 -0.75 1.75; H20 -4.11 -0.72 2.05; Rh(s) 0.07 0.42 0.06; Rh(s) 0.11 -2.31 0.16; Rh(s) -2.63 -2.39 0.03; Rh(s) -2.65 0.38 0.08; Rh(s) -5.38 -2.34 0.05; Rh(s) -5.37 0.46 0.03"}}, "notes": ["Whatever has over nine atoms other than H is in a wider cell than the rest. Each energy is taken against its own cell's clean slab.", "In rev-vdW-DF2, r²SCAN+rVV10, optB88-vdW the top lies below the reactants or the products, so the barrier is only the rise to the higher of those."], "notes_on_the_results": {"doubts": ["The minimum just before the top, with the reactants side by side, lies 0.33 eV below them apart, so the barrier from there is that much higher."]}, "run_times": ["a search for a fragment's poses with the learned potential PET-MAD (139 atoms): 1,335 s on 16 vCPUs (AMD EPYC).", "a search for a step's saddles with the learned potential PET-MAD (145 atoms): 1,624 s on 16 vCPUs (AMD EPYC).", "rev-vdW-DF2 search for a saddle and its ends in our DFT code, with the learned potential PET-MAD choosing the steps, 2 runs (145 atoms): 1,476 to 2,673 s each on 16 vCPUs (AMD EPYC, Intel Xeon).", "rev-vdW-DF2 relaxation of a slab in our DFT code (125 atoms): 209 s on 16 vCPUs (Intel Xeon).", "a run of our DFT code that needed more memory, 2 runs (125 to 145 atoms): 293 to 912 s each on 16 vCPUs (AMD EPYC, Intel Xeon).", "rev-vdW-DF2 single point on a slab in our DFT code, with a search for lower electronic states, 2 runs (125 to 145 atoms): 612 to 1,073 s each on 32 vCPUs (AMD EPYC, Intel Xeon).", "r²SCAN+rVV10 single point on a slab in our DFT code, with a search for lower electronic states, 2 runs (125 to 145 atoms): 561 to 1,636 s each on 16 vCPUs (Intel Xeon).", "optB88-vdW single point on a slab in our DFT code, with a search for lower electronic states, 2 runs (125 to 145 atoms): 151 to 257 s each on 16 vCPUs (AMD EPYC, Intel Xeon).", "RPBE single point on a slab in our DFT code, with a search for lower electronic states, 2 runs (125 to 145 atoms): 158 to 285 s each on 16 vCPUs (AMD EPYC, Intel Xeon).", "rev-vdW-DF2 single point on a slab in our DFT code, with a search for lower electronic states (125 atoms): 210 s on 16 vCPUs (Intel Xeon).", "searches for saddles and their ends with a learned potential, and not DFT (145 atoms): 26 s on one shared H100.", "rev-vdW-DF2 force constants of an adsorbate by finite differences in our DFT code, 4 runs (145 atoms): 1,445 to 5,443 s each on 16 vCPUs (AMD EPYC, Intel Xeon)."]}